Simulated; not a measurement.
{"formula": "Sc2Te3", "space_group": "R-3", "property": "lattice thermal conductivity", "of": {"temperature_K": 600}, "method": {"name": "the phonons' Boltzmann equation with three-phonon, four-phonon and isotope scattering, and wave-like tunnelling between branches, on forces from r²SCAN+rVV10", "program": "The DFT code, phono3py 4.13 and FourPhonon 1.3, with our own scripts for the force constants", "known_error": "In our test of r²SCAN near 300 K on 44 crystals that are bonded in three dimensions, it lay typically 13% above single crystals' measured values and 50% above polycrystals', and one in ten was off by a factor of 2."}, "notes": ["The conductivity is a mean over directions, for the perfect lattice as it is at 0 K, whether or not that survives to this temperature.", "The force constants were fitted to the forces in 142 randomly displaced supercells, with Born charges found by perturbation theory with r²SCAN.", "The strongest bonds set the cubic forces' share, which says little of a loosely held atom.", "The carriers' medians are weighted by the heat that each mode carries, and that of the free path needn't be the product of the other two. These medians follow whichever modes still carry the heat, so more scattering can raise them.", "Branches are counted from the lowest at each wavevector.", "The phonons' mesh has 1,089 wavevectors, and a listed mode's share of the heat is that of all its equivalent wavevectors together. The modes nearest Γ also stand for the longer waves that the mesh misses, so their shares, and those of the lowest frequencies, depend on the mesh.", "Tunnelling between branches is in the conductivity, and is left out of the shares of the heat and of the medians.", "An element's sites are numbered in the order in which the structure lists them.", "Wavevectors q are in the reciprocal axes of the conventional cell.", "The values leave out spin–orbit coupling.", "The remaining notes are on the crystal's structure and ground state.", "The ground state's two gaps alone don't show whether spin–orbit coupling has inverted the bands.", "Without spin–orbit coupling, a narrow gap in r²SCAN+rVV10 of a compound of Sb, Te, Hg or Tl can be too wide as well as too narrow.", "With spin–orbit coupling a gap in r²SCAN+rVV10 is usually too narrow, unless the bands are inverted, so it needn't be nearer the real one than the gap without."], "values": {"conductivity_W_per_m_K": 1.7, "conductivity_by_axis_W_per_m_K": {"a": 1.9, "b": 1.9, "c": 1.5}, "isotopically_pure_conductivity_W_per_m_K": 1.8, "conductivity_in_100_nm_grains_W_per_m_K": 1.3, "conductivity_by_axis_within_one_100_nm_grain_W_per_m_K": {"a": 1.4, "b": 1.4, "c": 1.1}, "frequency_below_which_heat_is_carried_in_100_nm_grains_cm-1": {"50%": 45, "90%": 96}, "percent_of_heat_by_the_lowest_three_branches_in_100_nm_grains": 75, "lattice_thermal_diffusivity_mm2_per_s": 1.3, "isochoric_heat_capacity_MJ_per_m3_K": 1.37, "heat_carriers": {"median_free_path_nm": 23, "median_speed_km_per_s": 1.9, "median_lifetime_ps": 12, "percent_of_heat_capacity_that_carries_half_the_heat": 1.2}, "frequency_below_which_heat_is_carried_cm-1": {"50%": 39, "90%": 80}, "percent_of_heat_by_frequency_cm-1": {"0 to 20": 18, "20 to 40": 34, "40 to 60": 29, "60 to 80": 10, "80 to 100": 3, "100 to 120": 2, "over 120": 4}, "percent_of_heat_by_branch": {"1": 29, "2": 21, "3": 31, "4": 3, "5": 2, "6": 2, "7 to 30": 12}, "modes_that_carry_the_most_heat": [{"branch": 3, "at": "q = (1/11, 0, 0)", "equivalent_wavevectors": 6, "frequency_cm-1": 19, "speed_km_per_s": 3.7, "lifetime_ps": 60, "percent_of_heat": 6.8}, {"branch": 3, "at": "q = (0, 0, 1/3)", "equivalent_wavevectors": 2, "frequency_cm-1": 20, "speed_km_per_s": 3.6, "lifetime_ps": 56, "percent_of_heat": 2.6}, {"branch": 1, "at": "q = (1/11, 0, 1/3)", "equivalent_wavevectors": 6, "frequency_cm-1": 16, "speed_km_per_s": 2.1, "lifetime_ps": 71, "percent_of_heat": 2.4}, {"branch": 1, "at": "q = (1/11, 0, 0)", "equivalent_wavevectors": 6, "frequency_cm-1": 11, "speed_km_per_s": 2.2, "lifetime_ps": 55, "percent_of_heat": 2.2}, {"branch": 1, "at": "q = (0, 1/11, 1/3)", "equivalent_wavevectors": 6, "frequency_cm-1": 16, "speed_km_per_s": 2.1, "lifetime_ps": 64, "percent_of_heat": 2.1}, {"branch": 3, "at": "q = (1/11, 1/11, 0)", "equivalent_wavevectors": 6, "frequency_cm-1": 32, "speed_km_per_s": 3.6, "lifetime_ps": 26, "percent_of_heat": 2.1}, {"branch": 3, "at": "q = (1/11, 0, 1/3)", "equivalent_wavevectors": 6, "frequency_cm-1": 28, "speed_km_per_s": 3.6, "lifetime_ps": 15, "percent_of_heat": 1.5}, {"branch": 3, "at": "q = (2/11, 0, 0)", "equivalent_wavevectors": 6, "frequency_cm-1": 36, "speed_km_per_s": 3.4, "lifetime_ps": 22, "percent_of_heat": 1.5}], "heat_capacity_weighted_anharmonic_linewidth_percent_of_frequency": 3.7, "cubic_forces_at_classical_thermal_displacements_percent_of_harmonic": 27, "four_phonon_percent_of_heat_carrying_phonons_scattering": 9, "tunnelling_percent_of_conductivity": 10}, "structure": {"cell": {"a": 7.14, "c": 20.356}, "sites": [["Sc", "3a", 0, 0, 0], ["Sc", "3b", 0, 0, 0.5], ["Sc", "6c", 0, 0, 0.1719], ["Te", "18f", -0.0012, 0.3382, 0.2501]], "relaxed_in": "r²SCAN+rVV10", "starting_structure": "a calculated one from the Open Quantum Materials Database"}, "ground_state": {"method": "r²SCAN+rVV10", "program": "dft", "energy_above_hull_meV_per_atom": 0, "magnetic_order": "none"}, "notes_on_the_results": {"notes": ["The conductivity would be 9% higher without four-phonon scattering, and unchanged in the relaxation-time approximation.", "Our own correction for the longest sound waves, which phono3py's mesh samples poorly, gives 9% of the conductivity.", "The grains' walls are taken to scatter every phonon. The conductivity in grains includes 0.18 W/(m K) of tunnelling, which was calculated again with the walls' scattering added to the modes' widths. The values by axis within one grain include tunnelling.", "Tunnelling isn't calculated again for the mean values without four-phonon scattering and with one isotope of each element, but is held at 0.17 W/(m K).", "By the fitted force constants, the lowest optical mode at Γ is 76 cm⁻¹, moving the atoms mostly perpendicular to c, with 85% of its kinetic energy on Te and 15% on Sc (11% on Sc2); and the lowest mode of the waves that double the cell, at q = (0, 0, 3/2), is 40 cm⁻¹, moving the atoms mostly perpendicular to c, with 84% of its kinetic energy on Te and 16% on Sc (12% on Sc3). A mode can be low because its atoms are heavy, so these shares needn't show which atom is held most loosely.", "A separate calculation of its harmonic spectrum, by frozen waves, found no imaginary mode at its own wavevectors."]}, "run_times": {"this_property": ["Drawing of randomly displaced supercells: 1 s on 4 vCPUs (AMD EPYC).", "r²SCAN+rVV10 single point, 130 runs: from 8 s (30 atoms, 2×2×2 k-mesh) to 30 s (50 atoms, 12 k-points) on 16 vCPUs (AMD EPYC), summing to 32 min.", "r²SCAN+rVV10 single point, 16 runs (30 atoms, 6 k-points): 17 to 24 s each on 4 vCPUs (AMD EPYC), summing to 5.7 min.", "r²SCAN DFPT permittivity and Born charges with their ground state (10 atoms, 162 k-points, further k-points of its own for the field's response): 70 s on 16 vCPUs (AMD EPYC).", "phono3py and FourPhonon, phonon Boltzmann transport with three-phonon scattering and randomly sampled four-phonon processes, after a fit of force constants to given forces (10 atoms, 1,089 three-phonon q-points): 5.2 min on 16 vCPUs (AMD EPYC).", "Together these used 11 vCPU-hours."]}}